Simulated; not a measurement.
{"formula": "TlGeVBr6", "space_group": "P312", "property": "magnetic ground state among collinear orders", "method": {"name": "r²SCAN+U+rVV10 (U = 1 eV on V)", "program": "dft", "known_error": "On oxides and halides with a U in our tests, it told rightly whether a magnet has a net moment or is an antiferromagnet in 158 of 184, missed measured ordered moments by 0.3 μB on average, and gave an order to 10 of 11 that really have none. Its competing phases and elements may have used any of our builds. Put on one zero, their energies agreed within 0.13 meV per atom in nine of ten, but about one magnetic run in fifty ended in another state."}, "notes": ["The moments are spins alone, and a site's is that within a sphere whose radius is about 0.4 of its atom's shortest bond.", "The values with spin–orbit coupling rest on a further run, with no atom moved and the spins started along c. All the others leave it out.", "In our tests on five chlorides and bromides, the gap in r²SCAN with a U was up to 1.5 eV too narrow."], "caution": "Some of these results are doubtful; see the notes after them.", "structure": {"cell": {"a": 6.924, "c": 6.97}, "sites": [["Tl", "1a", 0, 0, 0], ["Ge", "1d", "1/3", "2/3", 0.5], ["V", "1f", "2/3", "1/3", 0.5], ["Br", "6l", 0.3783, 0.0226, 0.7146]], "relaxed_in": "r²SCAN+U+rVV10 (U = 1 eV on V)", "starting_structure": "a calculated one from the Alexandria database"}, "values": {"magnetic_order": "ferromagnetic", "kind_of_order_is_decided_in_this_method": false, "net_moment_μB_per_formula_unit": 2.0, "magnetisation_T": 0.081, "site_moments_μB": {"V": 1.91}, "with_spin_orbit": {"sizes_of_spin_moments_μB": {"V": 1.91}, "net_spin_moment_μB_per_formula_unit": 2.0}, "without_it_on_the_same_k_points": {"sizes_of_spin_moments_μB": {"V": 1.91}, "net_spin_moment_μB_per_formula_unit": 2.0}, "list_of_orders": [{"order": "parallel spins", "energy_meV_per_magnetic_atom": 0}, {"order": "spins opposed in none of the V–V pairs at 6.92 Å and all at 6.97 Å", "energy_meV_per_magnetic_atom": 0.4}, {"order": "spins opposed in 2/3 of the V–V pairs at 6.92 Å and all at 6.97 Å", "energy_meV_per_magnetic_atom": 5.2}, {"order": "spins opposed in 2/3 of the V–V pairs at 6.92 Å and half at 6.97 Å", "energy_meV_per_magnetic_atom": 5.3}]}, "ground_state": {"method": "r²SCAN+U+rVV10", "program": "dft", "energy_above_hull_meV_per_atom": 74}, "notes_on_the_results": {"notes": ["By their coarse meshes of k-points, the list's energies can be several meV off.", "The magnetic order is undecided, since the lowest states are too close to rank with confidence. One of them has opposed spins and no net moment, and the values are for another.", "This is the lowest state found from six collinear starts. The list's distances and energies, per V, are from rougher runs with fewer k-points, on the structure relaxed from parallel spins. With the full k-points, and relaxed only where that promised a gain, the best other state lies 0.4 meV per V higher. The gap depends on the order: in r²SCAN+U+rVV10 and on the same k-points, another state, with opposed spins and no net moment, has a gap that is 0.12 eV wider. The list leaves out further states, from +5.4 up.", "The electrons with a U may settle in several states, and this is the lowest that a search found in this cell."]}}